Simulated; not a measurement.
{"formula": "K3PrPm2O6", "space_group": "C2/m", "property": "relaxed structure and formation energy", "method": {"name": "r²SCAN", "program": "our DFT code", "known_error": "On compounds of trivalent lanthanides with 4f in the core in our tests, it missed measured volumes by 1.5% and five formation enthalpies by 0.1 eV per atom on average. Its competing phases and elements may have used any of our builds. Put on one zero, their energies agreed within 0.13 meV per atom in nine of ten, but about one magnetic run in fifty ended in another state."}, "notes": ["A learned potential took the relaxation's first steps, and DFT finished it. No distortion of lower symmetry was looked for, except any that an order of spins or orbitals brings, so the crystal may be unstable against one.", "The hull is built from a list of measured and predicted phases of these elements, in the same method. Most of those were relaxed by a learned potential and then loosely by DFT, which in a few left the potential's cell as it was.", "The density takes Pm's mass number as 145.", "A label such as K1 counts that element's sites, in the structure's order.", "Our list of phases has no other structure of this formula, so none was compared.", "Pr and Pm are calculated as trivalent, with their 4f electrons held in the core, so those moments and levels are left out. Their PAW files are pslibrary's, regenerated with an added f projector that was set by agreement with VASP.", "Holding 4f in the core leaves false steps in formation energy from one lanthanide to the next. In our tests against measurement, and relative to La₂O₃, the sesquioxides in plain r²SCAN are bound too weakly by 0.4 eV for each Pr, 0.25 for Nd and 0.1 for Sm, and too strongly by up to 0.1 for Tb to Er and 0.2 for Tm. Gd's and Lu's, with 4f in the valence, are 0.15 and 0.2 too weak on that scale. The steps are smaller in alloys. The energy above the hull mostly cancels these steps. A frozen 4f shell overstates the lanthanides' contraction. In our r²SCAN tests against measured cells, insulators' volumes were typically 2% too large with Pr or Nd and 1 to 2% too small with Dy to Tm, against 0.5% too large with Y, La or Lu. Pr's filled 4f level can really lie above the anions' bands, and narrow the gap greatly. Pr₂O₃'s measured optical gap is 3.9 eV (quoted by Boust et al., arXiv:2110.00400), while in our test HSE06 gave 5.3 with Pr's 4f shell frozen.", "Promethium has no stable isotope, so this crystal is radioactive.", "The gap in r²SCAN is usually too narrow, unless a real 4f level lies inside it."], "structure": {"cell": {"a": 6.26, "b": 10.843, "c": 6.579, "beta": 108.49}, "sites": [["K", "2a", 0, 0, 0], ["K", "4g", 0, 0.3324, 0], ["Pr", "2d", 0, 0.5, 0.5], ["Pm", "4h", 0, 0.1666, 0.5], ["O", "4i", 0.2262, 0, 0.693], ["O", "8j", 0.2333, 0.331, 0.6927]], "relaxed_in": "r²SCAN", "before_relaxation": {"source": "a calculated one from the Alexandria database", "space_group": "C2/m", "cell": {"a": 6.294, "b": 10.902, "c": 6.648, "beta": 108.41}, "sites": [["K", "2a", 0, 0, 0], ["K", "4g", 0, 0.3325, 0], ["Pr", "2d", 0, 0.5, 0.5], ["Pm", "4h", 0, 0.1667, 0.5], ["O", "4i", 0.226, 0, 0.6908], ["O", "8j", 0.2324, 0.3312, 0.6906]]}}, "values": {"formation_energy_eV_per_atom": -2.844, "energy_above_hull_meV_per_atom": 1, "band_gap_eV": 4.14, "gap_is_direct": false, "least_direct_gap_eV": 4.2, "density_g_per_cm3": 5.05, "volume_Å3_per_atom": 17.65, "magnetic_order_without_4f_moments": "none", "dimensions_of_bonding": 3, "is_polar": false, "nearest_neighbours_Å": {"Pm–O": 2.4, "Pr–O": 2.43, "K–O": 2.81}, "neighbours": {"K1": "6 O (2 at 2.81 and 4 at 2.84 Å) [KO₆ octahedron, angles 79 to 101°]", "K2": "6 O (2 at 2.81, 2 at 2.84 and 2 at 2.85 Å) [KO₆ octahedron, angles 79 to 102°]", "Pr": "6 O (4 at 2.43 and 2 at 2.44 Å) [PrO₆ octahedron, angles 82 to 98°]", "Pm": "6 O at 2.40 Å [PmO₆ octahedron, angles 82 to 97°]", "O1": "2 Pm at 2.40 Å, 1 Pr at 2.44 Å and 3 K (1 at 2.81 and 2 at 2.85 Å)", "O2": "2 Pm at 2.40 Å, 1 Pr at 2.43 Å and 3 K (1 at 2.81 and 2 at 2.84 Å)"}, "shortest_distances_of_other_pairs_Å": {"K–K": 3.6, "Pm–Pm": 3.61, "Pr–Pm": 3.61, "K–Pm": 3.75, "K–Pr": 3.75}, "lowest_mixture_of_other_formulas": [{"formula": "KPmO2", "space_group": "R-3m", "share_of_atoms": 0.667, "formation_energy_eV_per_atom": -2.874, "structure_is_by_analogy": true}, {"formula": "KPrO2", "space_group": "R-3m", "share_of_atoms": 0.333, "formation_energy_eV_per_atom": -2.785, "structure_is_from": "the Materials Project"}], "energy_above_that_mixture_meV_per_atom": 1}, "notes_on_the_results": {"notes": ["Through its 6 O, Pr shares edges with 6 Pm. Through its 6 O, Pm shares edges with 3 Pr and 3 Pm. That count leaves out K.", "The formation energy is relative to bcc K, double hcp Pr, double hcp Pm and O₂ molecules.", "No moments survive from a start with parallel spins.", "The band gap is indirect, from Γ to the zone-boundary point k = (0, 1, 0). The least direct gap lies at the zone-boundary point k = (0, 1, 0). Here k is in the reciprocal axes of the conventional cell."]}, "run_times": {"relaxation_and_ground_state": ["The learned potential PET-OMat, first guess at the structure, which DFT may not use (12 atoms): 10 s on 4 vCPUs (AMD EPYC).", "Our DFT code, r²SCAN single point, 2 runs (12 atoms): 16 s (45 k-points, spin-polarised) and 24 s (192 k-points) on 4 vCPUs (Intel Xeon).", "Our DFT code, r²SCAN relaxation (12 atoms, 45 k-points, 5 steps): 20 s on 4 vCPUs (Intel Xeon).", "Our DFT code, r²SCAN single point with band energies (12 atoms, 45 k-points, bands at 118 k-points): 9 s on 16 vCPUs (Intel Xeon).", "Our DFT code, r²SCAN single point with band energies, 2 runs (12 atoms, 45 k-points): 15 s (bands at 27 k-points) and 21 s (bands at 47 k-points) on 4 vCPUs (Intel Xeon).", "Together these used 9.5 vCPU-minutes."]}}